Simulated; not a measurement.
{"formula": "BaSrZn3", "space_group": "Cmcm", "property": "surface energy and work function", "of": {"face": "(0 12 1)", "termination": "Ba, with Zn (out of Sr2Zn6) at 0.11 Å, Ba at 2.19 Å, Sr2Zn5 (out of Sr2Zn6) at 2.39 Å and Ba at 4.38 Å beneath it as cut"}, "method": {"name": "r²SCAN+rVV10 on a slab", "program": "dft", "known_error": "In our r²SCAN tests, work functions were 0.2 eV too low on average and up to 0.7 (37 faces of 16 crystals), and five elements' mean surface energies within 21% of measurement; compounds' are untested."}, "notes": ["The surface stress is rough: in our test on one face of a metal, it went from 0.8 to 1.9 N/m with the mesh and the thickness.", "Layers, chains or molecules can stay where the learned potential left them, with forces under the limit, so the outer atoms' moves are unsure.", "The cut isn't flat, but goes round some atoms.", "The cut breaks 9.0 Sr–Zn (3.33 to 3.39 Å), 3.7 Zn–Zn (2.57 to 2.60 Å) and 3.0 Ba–Zn (3.41 Å) bonds per nm², for the two new faces together.", "The slab is bare and stoichiometric. A learned potential (PET-OMat) chose its cut and starting positions, from which r²SCAN+rVV10 relaxed it, with its middle held. A reconstruction may have been missed, and no other thickness was tried."], "caution": "Some of these results are doubtful; see the notes after them.", "values": {"surface_energy_J_per_m2": 0.71, "work_function_eV": 2.87, "tensile_surface_stress_averaged_over_directions_N_per_m": 0.1, "outer_atoms_move_out_from_slab_middle_A": {"Ba": -0.02}}, "structure": {"cell": {"a": 4.31, "b": 30.02, "c": 4.513}, "sites": [["Ba", "4c", 0, 0.1956, 0.25], ["Sr", "4c", 0, 0.9367, 0.25], ["Zn", "4c", 0, 0.3501, 0.25], ["Zn", "4c", 0, 0.5213, 0.25], ["Zn", "4c", 0, 0.607, 0.25]], "relaxed_in": "r²SCAN+rVV10", "starting_structure": "a calculated one from the Alexandria database", "slab": {"atoms": 50, "thickness_A": 10.9, "surface_cell": {"a": 4.31, "b": 31.03, "gamma": 94.0}}}, "ground_state": {"method": "r²SCAN+rVV10", "program": "dft", "energy_above_hull_meV_per_atom": 22, "magnetic_order": "none"}, "notes_on_the_results": {"notes": ["Those differ slightly, which adds to the error of any difference between the runs, and can by itself fail a check.", "Another cut of this face gives 0.66 J/m²."]}, "run_times": {"this_property": ["The learned potential PET-OMat, first guess at the structure, which DFT may not use (10 atoms): 9 s on 4 vCPUs (AMD EPYC).", "The learned potential PET-OMat, screening and relaxations of candidate slabs, 3 runs (at most 112 atoms): from 68 s (1 face) to 2.5 min (15 faces) on 16 vCPUs, summing to 5.0 min.", "r²SCAN+rVV10 relaxation in a fixed cell, 5 runs (cell with vacuum): from 11 s (10 atoms, 72 k-points, 4 steps) to 3.8 min (50 atoms, 18 k-points, 5 steps) on 16 vCPUs, summing to 9.8 min.", "r²SCAN+rVV10 single point (10 atoms, 156 k-points, cell with vacuum): 25 s on 16 vCPUs (AMD EPYC).", "r²SCAN+rVV10 single point, 7 runs: from 24 s (10 atoms, 780 k-points) to 2.4 min (50 atoms, 26 k-points, cell with vacuum) on 16 vCPUs, summing to 8.7 min.", "Together these used 6.4 vCPU-hours.", "These runs were for 5 cuts of its faces together."]}}